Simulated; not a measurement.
{"formula": "VNi3", "space_group": "I4/mmm", "property": "relaxed structure and ground state", "method": {"name": "BEEF-vdW", "program": "VASP 6.6.1", "in_general": "The crystal is relaxed with density functional theory in VASP, a plane-wave PAW code, using BEEF-vdW, a nonlocal van der Waals functional that was trained on molecules, solids and surfaces, with spin. DFT starts from a learned potential's guess (PET-MAD or PET-OMat) where that lies near the starting structure, and from the starting structure too where the guess goes far. A few collinear magnetic orders are tried wherever a moment survives, and the relaxation keeps the starting symmetry unless such an order lowers it. All this is at 0 K, for perfectly ordered crystals, without zero-point energy, spin–orbit coupling or a Hubbard U. VASP gives the energies, forces and stresses, and our own optimiser moves the atoms and the cell, with the stress corrected for the finite cutoff."}, "structure": {"cell": {"a": 3.547, "c": 7.252}, "sites": [["V", "2a", 0, 0, 0], ["Ni", "2b", 0, 0, 0.5], ["Ni", "4d", 0, 0.5, 0.25]], "relaxed_in": "BEEF-vdW", "starting_structure": "a measured one from the Crystallography Open Database", "before_relaxation": {"space_group": "I4/mmm", "cell": {"a": 3.54, "c": 7.22}, "sites": [["V", "2a", 0, 0, 0], ["Ni", "2b", 0, 0, 0.5], ["Ni", "4d", 0, 0.5, 0.25]]}}, "values": {"volume_Å3_per_atom": 11.41, "density_g_per_cm3": 8.26, "formation_energy_eV_per_atom": -0.224, "band_gap_eV": 0.0, "magnetic_order": "none"}, "measured": ["Measured at an unlisted temperature: a = 3.540 Å and c = 7.220 Å (High Temp. Alloys: Theory Des., Conf. Proc., page 115, 1984; COD 1537762). The relaxed volume is 0.8% larger."], "notes_on_the_results": {"notes": ["Relaxed VNi₃: space group I4/mmm, 4 atoms in the primitive cell, 11.41 Å³ per atom, 8.26 g/cm³", "Neighbours: V has 12 Ni (4 at 2.51 and 8 at 2.54 Å) [cuboctahedron]. Ni1 has 4 V at 2.51 Å and 8 Ni at 2.54 Å [cuboctahedron]. Ni2 has 8 Ni (4 at 2.51 and 4 at 2.54 Å) and 4 V at 2.54 Å [cuboctahedron]. The shortest V–V distance is 3.55 Å.", "Formation energy: −0.224 eV per atom, from bcc V (space group Im-3m) and ferromagnetic fcc Ni (space group Fm-3m).", "Magnetism: no moments. No lower state came from starting with parallel spins.", "Band gap (BEEF-vdW): none, so it is a metal. The density of states at the Fermi level, averaged over about 0.1 eV, is 0.66 per eV per atom."]}, "run_times": {"this_calculation": ["VASP, BEEF-vdW single point, 3 runs (4 atoms, light settings): from 43 s (5×5×5 k-mesh, spin-polarised) to 81 s (600 k-points, spin-polarised) on 16 vCPUs (AMD EPYC), summing to 2.9 min.", "The learned potential PET-OMat, finite-difference Hessian to precondition DFT's relaxation, 2 runs (4 atoms): 8 to 9 s each on 4 vCPUs (AMD EPYC).", "VASP, BEEF-vdW relaxation, 2 runs (4 atoms, 3 steps): 2.3 min (400 k-points) and 8.1 min (15×15×15 k-mesh) on 16 vCPUs (AMD EPYC).", "VASP, BEEF-vdW single point with band energies (4 atoms, 972 k-points, bands at 210 k-points): 2.0 min on 16 vCPUs (AMD EPYC).", "Together these used 4.1 vCPU-hours."]}}